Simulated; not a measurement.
{"formula": "Rb6SnBr8", "space_group": "R-3", "property": "orbital make-up of the electronic states", "method": {"name": "r²SCAN+rVV10, with Löwdin's projections of the states", "program": "our DFT code", "known_error": "In our tests on 61 crystals, our DFT code and VASP agreed within 0.05 eV on a centre and 1 point on a share nine times in ten, but another choice of orbitals often changes a share by 10 to 60% of itself, and typically moves a centre by 0.1 eV, or by 0.3 for an early metal's d and 0.7 for a metal's p."}, "notes": ["Our DFT code projects the states on free atoms' orbitals, made orthogonal by Löwdin's method, and our own script averages over energy, so counts and shares are approximate.", "A shell's centre is the mean energy of the middle 80% of its filled states, over all its element's atoms, and its marks are the means around their 10% and 90% points. Its count includes its share of the bonds, so a formally empty shell has one too.", "Energies are from the valence-band top, and states are counted down to −17 eV. A shell may have gaps between its marks, so its centre is a mean and needn't be a level. Weight in a distant band can pull a mark far out, and the centre too.", "The shares of the highest filled and the lowest empty state are means over any states that are degenerate with them. Those within 0.3 eV can differ, since a flatter band nearby can outweigh that state.", "The rest of the states lies in shells that aren't named, such as most elements' outer s, or in no orbital, as between the atoms. Most metals' empty p shells aren't projected on, so their neighbours' counts and shares take in part of that weight.", "These states are calculated without spin–orbit coupling, which would split Br 4p, Rb 4p and Sn 5p.", "The remaining notes are on the crystal's structure and ground state.", "The gap of a halide in r²SCAN+rVV10 is typically 25 to 35% too narrow, by our tests.", "With spin–orbit coupling a gap in r²SCAN+rVV10 is usually too narrow, so it needn't be nearer the real one than the gap without."], "values": {"filled_shells": {"Rb 4p": {"electrons_per_atom": 6.0, "centre_eV": -9.91, "lower_mark_eV": -10.1, "upper_mark_eV": -9.8}, "Sn 5s": {"electrons_per_atom": 1.9, "centre_eV": -4.71, "lower_mark_eV": -6.5, "upper_mark_eV": -0.1}, "Sn 5p": {"electrons_per_atom": 1.5, "centre_eV": null, "lower_mark_eV": null, "upper_mark_eV": -2.7}, "Br 4p": {"electrons_per_atom": 5.7, "centre_eV": -1.59, "lower_mark_eV": -2.6, "upper_mark_eV": -0.9}}, "shares_within_0.3_eV_of_the_valence_band_top_percent": {"Br 4p": 69, "Sn 5s": 27, "the rest": 3}, "shares_within_0.3_eV_of_the_conduction_band_bottom_percent": {"Sn 5p": 60, "Br 4p": 16, "the rest": 23}, "shares_of_the_highest_filled_state_percent": {"Br 4p": 70, "Sn 5s": 27, "the rest": 3}, "shares_of_the_lowest_empty_state_percent": {"Sn 5p": 51, "Br 4p": 14, "the rest": 35}}, "structure": {"cell": {"a": 9.936, "c": 19.944}, "sites": [["Rb", "18f", 0.0158, 0.4034, 0.9206], ["Sn", "3a", 0, 0, 0], ["Br", "6c", 0, 0, 0.3422], ["Br", "18f", 0.0084, 0.2518, 0.0853]], "relaxed_in": "r²SCAN+rVV10", "starting_structure": "a calculated one from the Alexandria database"}, "ground_state": {"method": "r²SCAN+rVV10", "program": "our DFT code", "energy_above_hull_meV_per_atom": 27, "magnetic_order": "none"}, "notes_on_the_results": {"notes": ["Part of Sn 5p lies far down, among the s bands, which pull its lower mark down to −13.8 eV, and can pull its centre too, which comes out at −3.85 eV, so neither is given as a value.", "The highest energy at which Rb 4p holds most of the states is −9.74 eV, and the next band begins 3.60 eV above that."]}, "run_times": {"this_property": ["Our DFT code, r²SCAN+rVV10 single point with density of states (15 atoms, 4×4×4 k-mesh, 7×7×7 k-mesh for the density of states): 55 s on 16 vCPUs (Intel Xeon)."]}}